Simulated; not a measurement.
{"formula": "YScRuRh", "space_group": "P4mm", "property": "electric field gradients and quadrupole couplings", "method": {"name": "r²SCAN", "program": "dft", "known_error": "In our tests on 74 crystals, 83 quadrupole couplings of various elements lay typically 10% from the measured ones, and within 25% four times in five, though small ones can be far off."}, "notes": ["The gradients are for atoms at rest. Vzz is the tensor's principal value of largest size. A coupling is the size of eQVzz/h, for the isotope's tabulated quadrupole moment Q (Stone, IAEA, INDC(NDS)-0833, 2021)."], "caution": "Some of these results are doubtful; see the notes after them.", "structure": {"cell": {"a": 3.302, "c": 6.607}, "sites": [["Y", "1a", 0, 0, 0], ["Sc", "1a", 0, 0, 0.4915], ["Ru", "1b", 0.5, 0.5, 0.2635], ["Rh", "1b", 0.5, 0.5, 0.7309]], "relaxed_in": "r²SCAN", "starting_structure": "a calculated one from the Alexandria database"}, "values": {"sites": {"Y": {"Vzz_1e21_V_per_m2": -2.28, "asymmetry": 0.0}, "Sc": {"Vzz_1e21_V_per_m2": 0.77, "asymmetry": 0.0, "Vzz_axis": "along c", "isotope": "45Sc", "quadrupole_coupling_size_MHz": 4.09, "highest_NQR_line_MHz": 0.877}, "Ru": {"Vzz_1e21_V_per_m2": 2.41, "asymmetry": 0.0, "isotope": "101Ru", "quadrupole_coupling_size_MHz": 26.8, "highest_NQR_line_MHz": 8.03}, "Rh": {"Vzz_1e21_V_per_m2": -1.52, "asymmetry": 0.0}}}, "ground_state": {"method": "r²SCAN", "program": "dft", "energy_above_hull_meV_per_atom": 29, "magnetic_order": "none"}, "notes_on_the_results": {"notes": ["At Y, Ru and Rh, a coarser mesh of k-points may change the gradient by up to a quarter, or by 0.04 × 10²¹ V/m² where it is small."]}, "run_times": {"this_property": ["r²SCAN single point with electric field gradients (4 atoms, 13,824 k-points): 22 s on 16 vCPUs (AMD EPYC).", "r²SCAN single point with electric field gradients (4 atoms, 5,408 k-points): 40 s on 4 vCPUs (AMD EPYC).", "Together these used 8.5 vCPU-minutes."]}}